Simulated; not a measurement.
{"property": "capture of carriers at a defect's level", "host": "polar orthorhombic HfO₂", "formula": "HfO2", "space_group": "Pca2_1", "defect": "C on a site of O", "symbol": "C_O", "level": "(+2/+1)", "lies_on": "site 2 of O's 2 kinds (4 Hf at a mean 2.18 Å in the crystal)", "method": "Every value is calculated by DFT, and not measured, in our plane-wave PAW DFT code. Each is under its method's name: the screened hybrid HSE06; DD-r²SCAN, which is r²SCAN with a share of 1/ε∞ = 0.212 of unscreened exact exchange; the middle-range hybrid HISS; or plain r²SCAN, whose gap is too narrow. The cell has 144 sites, on r²SCAN's lattice, with one mean-value k-point and smooth cutoffs centred on 510 eV (HSE06 and HISS) and 540 eV (DD-r²SCAN and r²SCAN). Each charge's start came from a search of many sites, shapes and spins in r²SCAN and HSE06, on an earlier build. HSE06 relaxed those starts. To find two states that a downhill path joins, one charge's structure is then given the other charge and relaxed. Each method relaxed both states at those spins, and followed each along the line through the minima, with closed shells kept unpolarised. Lower electronic states were searched for at both minima's structures, and not at the other points. The points take a looser SCF tolerance than the default, which moved a test's energy by under 0.2 meV. Where the carrier leaves its orbital on the defect, the difference of the two curves is extended as a straight line. Levels have Kumagai and Oba's correction (Phys. Rev. B 89, 195205), and count from that method's own band edges. The ions beyond the cell are added, as a second vibration that a point charge displaces, to the relaxation energies, Huang–Rhys factors, light, barriers and cross-sections. Cross-sections follow Alkauskas, Yan and Van de Walle (Phys. Rev. B 90, 075202), on each method's anharmonic curves. All take HSE06's electron–phonon coupling with the bands within 26 meV of the edge, uncorrected for the cell's charge, and a point charge's Sommerfeld factor at HSE06's harmonic mean mass. That analysis is by our own code. There is no spin–orbit coupling, dispersion term, vibrational entropy or narrowing of the gap by vibrations.", "lab_check": {"result": "This kind missed most of the marks that were set before it was compared with measurements. Only its levels passed. The figures are HSE06's, mostly for Si, Ge and GaN, and no gate oxide or silicon nitride was checked.", "levels": "Passed in HSE06 and DD-r²SCAN, and missed in the other two. 55 of 57 were found, and missed by 0.13 eV on average (10% of the gap), and by up to 0.67. DD-r²SCAN's missed by 0.13, HISS's by 0.18 and r²SCAN's by 0.28. Differences within a host missed by 0.14 eV, which is 90% of their mean size, though those over 0.2 eV had the right sign in 93% of pairs. The only three in oxides (Ga₂O₃ and ZnO) were all about 0.4 eV too shallow (34 to 71% of their depth). HSE06's gaps of GaN and AlN are 8% too narrow, and the other hybrids' 5 to 16% too wide. Oxides' gaps may be further off.", "relaxation_energies": "Missed. 20 were too large by 0.17 eV on average (53% of the measured mean), as an offset and not a factor, and the other hybrids' were larger still. In GaN about 0.07 eV of that comes from how the measured ones are defined. Changes within a host were good to 28%, and those over 0.1 eV had the right sign in 96% of pairs. Ten phonon energies were 37% too low, largely as they leave out the ions beyond the cell.", "light": "Missed. All 16 energies were too low, by 0.45 eV on average (17%; DD-r²SCAN's missed by 12% and HISS's by 11%) and by up to 1.3 in ZnO, though changes over 0.2 eV within a host all had the right sign. Ten widths in GaN were within 11% on average, but their order was unreliable.", "cross_sections": "Missed badly. 30 of 44 got a value. The 16 that release under three times their relaxation energy were off by a median factor of 10, and by up to 10⁵. The other 14 were off by a median factor of about 6,000, and by up to 10¹⁰ or more, nearly all too low, as were all 7 at attractive centres.", "barriers": "Missed. The cross-sections' own had a value for only 11, which missed by 0.02 eV on average, or as much as their size. Of the 16 classical barriers on the curves, 8 were under 0.1 eV, and the rest were 0.12 to 2.3 eV. So a high barrier or a small cross-section here doesn't show that the real capture is slow."}, "known_error": "A random sample, of 69 levels of 25 defects, was repeated in HSE06 in a cell about twice as large, at one k-point. In gaps over 2 eV the levels moved by 0.3% of the gap on average, the relaxation energies by 1.5% of their mean and the barriers by 5% of theirs. In narrower gaps those were 1.3%, 7% and 27%, the last mostly in a few cases. Cross-sections typically moved under twofold, but at worst by over 10⁵ (in Ge). By the later, fuller set of those repeats, about one in nine distances between the minima, and one in seven Huang–Rhys factors, moved by 10% or more. Searching 26 crossings in all coordinates changed their barriers by about 20% of their mean, and lowered 5 by over 0.1 eV. In a small cell, VASP's HSE06 repeated 172 sums of the two relaxation energies to 0.3% of their mean in the wider gaps, and to 0.5% in the narrower. In one more it ended in another electronic state, and was 55% higher. A barrier that rests on an extended curve is rough. Searching 61 defects again, with three times the random moves, found a lower state at 7 of their 183 stable charges (4%).", "definitions": "Q is the mass-weighted distance along the straight line from the higher charge's minimum (x = 0) to the lower's (x = 1). A charge's relaxation energy is its energy at the other's structure above its own minimum. Its phonon energy is from the cell's curvature along Q about that minimum, and its Huang–Rhys factor counts the phonons in its relaxation. A barrier on the curves is the least classical energy at which the two states meet, with the carrier at its band's edge. Tunnelling or a crossing off the line can make a real activation energy far lower, and a repulsive centre's field adds to it. Marcus's is (released − λ)²/4λ, for the mean relaxation energy λ, where the two are within twofold. A capture is inverted if it releases more than the final charge's relaxation energy. Light's energies are vertical ones, between the level and that band's edge. They're given where they lie in the gap and both charges keep the carrier on the defect, and don't show that it glows. A width is at half height, for a Gaussian. It takes one vibration along the line for all those in the cell, and so is narrower than they would give wherever soft and stiff ones both take part. A cross-section is for direct capture by many phonons alone, into one final structure, and is the coefficient over √(3kT/m), with the density-of-states mass. It leaves out capture through excited or hydrogen-like states, other vibrations, Auger capture and light, so a real one can be far larger. The carrier is taken to be in its band, though many oxides trap holes by themselves. A host's atom between the sites, with an empty site beside it, has sometimes just swung aside by about 1 Å, with its bonds whole. A small v is a vacancy.", "notes_with_values_in_HSE06_unless_they_name_another_method": ["Some of these results are doubtful; see the notes after them."], "band_gap_eV": {"HSE06": 6.09, "DD-r²SCAN": 6.88, "HISS": 6.97, "r²SCAN": 4.94}, "level_above_valence_band_eV": {"HSE06": 2.66, "DD-r²SCAN": 2.97, "HISS": 3.21, "r²SCAN": 1.84}, "distance_between_the_minima_u½Å": {"HSE06": 3.48, "DD-r²SCAN": 3.47, "HISS": 3.57, "r²SCAN": 3.33}, "longest_move_of_an_atom_Å": {"HSE06": 0.27, "DD-r²SCAN": 0.28, "HISS": 0.29, "r²SCAN": 0.26}, "part_of_each_relaxation_energy_from_ions_beyond_the_cell_eV": 0.29, "states": [{"charge": 2, "net_spin_μB": 0, "structure_in_HSE06": "One C lies 0.73 Å from a 4-fold site of O, with 1 O at 1.32 Å and 4 Hf at 2.23 to 2.85 Å. Of the host's other atoms, these have drawn together: Hf–O from 3.25 to 2.60 Å.", "relaxation_energy_eV": {"HSE06": 1.37, "DD-r²SCAN": 1.42, "HISS": 1.51, "r²SCAN": 1.23}, "phonon_energy_meV": {"HSE06": 27, "DD-r²SCAN": 28, "HISS": 28, "r²SCAN": 27}, "Huang_Rhys_factor": {"HSE06": 43.0, "DD-r²SCAN": 44.0, "HISS": 47.0, "r²SCAN": 38.0}}, {"charge": 1, "net_spin_μB": 1, "structure_in_HSE06": "One C lies 0.46 Å from a 4-fold site of O, with 1 O at 1.43 Å and 4 Hf at 2.21 to 2.51 Å.", "relaxation_energy_eV": {"HSE06": 1.44, "DD-r²SCAN": 1.49, "HISS": 1.56, "r²SCAN": 1.34}, "phonon_energy_meV": {"HSE06": 29, "DD-r²SCAN": 30, "HISS": 30, "r²SCAN": 29}, "Huang_Rhys_factor": {"HSE06": 43.0, "DD-r²SCAN": 44.0, "HISS": 46.0, "r²SCAN": 40.0}}], "electron_capture": {"reaction": "C_O(+2) + e⁻ → C_O(+1)", "centre": "attractive", "energy_released_eV": {"HSE06": 3.43, "DD-r²SCAN": 3.9, "HISS": 3.76, "r²SCAN": 3.1}, "barrier_rests_on_an_extended_curve_in": "DD-r²SCAN and HISS", "Marcus's_barrier_eV": {"HSE06": 0.73, "DD-r²SCAN": 1.03, "HISS": 0.81, "r²SCAN": 0.64}, "emitted_light_eV": {"HSE06": 1.99, "DD-r²SCAN": 2.41, "HISS": 2.2, "r²SCAN": 1.76}, "its_width_at_0_K_eV": {"HSE06": 0.55, "DD-r²SCAN": 0.56, "HISS": 0.57, "r²SCAN": 0.54}, "absorbed_light_that_frees_the_carrier_eV": {"HSE06": 4.79, "DD-r²SCAN": 5.32, "HISS": 5.27, "r²SCAN": 4.33}, "doubts_on_the_cross_section": "With the coupling at C_O(+2) instead, HSE06 gives 2.3e-23 cm². An attractive centre often captures much faster through its hydrogen-like states.", "direct_multiphonon_cross_section_at_300_K_cm²": {"HSE06": 9.6e-22, "DD-r²SCAN": "under 1e-24", "HISS": 6.8e-23, "r²SCAN": 2.2e-20}, "in_HSE06": {"coupling_eV_per_u½Å": 0.011, "coupling_taken_at": "C_O(+1)", "Sommerfeld_factor_at_300_K": 20.0, "coefficient_at_300_K_cm³_per_s": 8.1e-15, "cross_section_cm²": {"150 K": 3.7e-23, "450 K": 1.9e-20}, "its_activation_energy_near_300_K_eV": 0.17}}, "hole_capture": {"reaction": "C_O(+1) + h⁺ → C_O(+2)", "centre": "repulsive", "energy_released_eV": {"HSE06": 2.66, "DD-r²SCAN": 2.97, "HISS": 3.21, "r²SCAN": 1.84}, "Marcus's_barrier_eV": {"HSE06": 0.28, "DD-r²SCAN": 0.4, "HISS": 0.45, "r²SCAN": 0.06}, "emitted_light_eV": {"HSE06": 1.29, "DD-r²SCAN": 1.55, "HISS": 1.69, "r²SCAN": 0.61}, "its_width_at_0_K_eV": {"HSE06": 0.53, "DD-r²SCAN": 0.54, "HISS": 0.56}, "absorbed_light_that_frees_the_carrier_eV": {"HSE06": 4.1, "DD-r²SCAN": 4.46, "HISS": 4.77, "r²SCAN": 3.18}, "direct_multiphonon_cross_section_at_300_K_cm²": {"HSE06": 1.4e-21, "DD-r²SCAN": 5.4e-23, "HISS": 1.5e-23, "r²SCAN": 1.2e-18}, "its_range_among_the_hybrids_in_decades": 2.0, "in_HSE06": {"coupling_eV_per_u½Å": 0.0056, "coupling_taken_at": "C_O(+2)", "Sommerfeld_factor_at_300_K": 0.0097, "coefficient_at_300_K_cm³_per_s": 9e-15, "cross_section_cm²": {"150 K": 5.1e-23, "450 K": 1.5e-20}, "its_activation_energy_near_300_K_eV": 0.14}}, "agreement_between_methods": {"the_level_lies": {"in the gap's lower half": "HSE06, DD-r²SCAN, HISS and r²SCAN"}, "the_lower_barrier_on_the_curves_is": {"the hole's": "HSE06, DD-r²SCAN, HISS and r²SCAN"}, "the_electron's_capture_is": {"inverted": "HSE06, DD-r²SCAN, HISS and r²SCAN"}, "the_hole's_capture_is": {"inverted": "HSE06, DD-r²SCAN, HISS and r²SCAN"}, "range_of_λ_among_the_hybrids_as_percent_of_its_mean": 9}, "atoms_in_HSE06": {"orbital_that_takes_the_carrier": "By Löwdin's projections at x = 0.5 and one k-point, which can make like atoms differ, it has 53% on C1 (mostly p), 12% on O1 (mostly p) and 6% on Hf3 (mostly d), and 1% on the half of the atoms that is furthest from the defect.", "bonds_and_near_distances_that_change_most_Å_from_+2_to_+1": ["Hf4–C1 2.851 → 2.513", "Hf2–O4 2.598 → 2.826", "Hf3–C1 2.536 → 2.351", "O1–Hf2 2.287 → 2.161", "O1–C1 1.315 → 1.435", "Hf5–O2 2.126 → 2.040"], "columns": "atom | place at x = 0, in Å from the defect's middle | move to x = 1, in Å | moments at x = 0 and 1, in μB | Bader charges likewise", "nearest_atoms": ["C1 | 0.00 0.00 0.00 | -0.08 -0.04 -0.26 | 0.00 0.51 | -0.05 -0.62", "O1 | -0.18 -0.04 1.30 | 0.03 -0.01 -0.13 | 0.00 0.12 | -1.29 -1.26", "Hf1 | -1.89 1.05 0.54 | 0.02 -0.04 -0.03 | 0.00 0.02 | 2.65 2.66", "Hf2 | 1.26 -1.71 0.70 | -0.07 0.06 -0.08 | 0.00 0.03 | 2.68 2.69", "O2 | -0.68 -2.38 -0.14 | -0.04 -0.13 0.02 | 0.00 0.04 | -1.37 -1.37", "O3 | 1.75 1.78 -0.12 | 0.10 0.09 -0.01 | 0.00 0.03 | -1.35 -1.37", "Hf3 | 1.37 0.87 -1.95 | -0.03 -0.01 0.04 | 0.00 0.09 | 2.75 2.72", "Hf4 | -1.36 -1.58 -1.95 | 0.05 0.05 0.08 | 0.00 0.07 | 2.76 2.75", "Hf5 | -1.63 -4.15 0.53 | -0.01 -0.04 0.01 | 0.00 0.01 | 2.79 2.78", "O4 | 2.93 -3.03 2.19 | 0.06 -0.06 0.07 | 0.00 0.00 | -1.40 -1.40"]}, "curves_in_HSE06": {"columns": "x | Q in u½Å | the cell's energy in eV above its own minimum, of C_O(+2) | of C_O(+1). Brackets mark a point that the curve leaves out, as one charge's electrons are changing their state there or before it, and a dash one that wasn't obtained.", "points": ["-1.53 | -5.33 | 2.603 | –", "-1.13 | -3.92 | 1.403 | (4.481)", "-0.74 | -2.57 | 0.602 | 3.244", "-0.36 | -1.25 | 0.141 | 2.057", "0.00 | 0.00 | 0.000 | 1.148", "0.25 | 0.87 | 0.068 | 0.659", "0.50 | 1.74 | 0.270 | 0.298", "0.75 | 2.61 | 0.605 | 0.076", "1.00 | 3.48 | 1.072 | 0.000", "1.34 | 4.66 | 1.914 | 0.149", "1.68 | 5.84 | 2.979 | 0.612", "2.02 | 7.01 | 4.241 | 1.414", "2.36 | 8.20 | (5.731) | 2.617"]}, "host_crystal": {"primitive_cell_Å": ["0.0000 5.0301 0.0000", "0.0000 0.0000 5.0588", "5.2461 0.0000 0.0000"], "supercell_matrix": [[-2, 1, -1], [1, -2, -1], [-1, -2, 1]], "nearest_image_Å": 12.4, "means_over_directions_in_r²SCAN": {"optical_permittivity": 4.71, "static_permittivity": 21.6, "mean_longitudinal_optical_phonon_meV": 81}, "masses_of_one_band_and_valley_in_HSE06": {"electron": {"density_of_states": 1.9, "harmonic_mean": 1.8}, "hole": {"density_of_states": 3.5, "harmonic_mean": 1.9}}}, "notes_on_the_results": {"notes_with_values_in_HSE06_unless_they_name_another_method": ["This C_O(+2) lies 0.30 eV above the lowest that was found at that charge, and so is metastable. The level between the two charges' lowest states is at 2.96 eV from the valence band's edge.", "At the other charge's structure C_O(+2) has a lower electronic state than the one whose values are given: by 0.06 eV in DD-r²SCAN (net spin 0 μB)."]}, "run_times": ["HSE06 relaxation and search for lower electronic states in our DFT code, 4 runs (144 atoms): 29 to 41 s each on one H100.", "HSE06 in our DFT code: both charges' relaxations, the points of both curves, and the searches for lower electronic states (144 atoms): 309 s on one H100.", "HSE06 relaxation of the perfect supercell, and band edges in the primitive cell, in our DFT code (144 atoms): 20 s on one H200.", "HSE06 electron–phonon couplings with the band edges in our DFT code (144 atoms): 212 s on one H100.", "DD-r²SCAN in our DFT code: both charges' relaxations, the points of both curves, and the searches for lower electronic states (144 atoms): 335 s on one H100.", "DD-r²SCAN relaxation of the perfect supercell, and band edges in the primitive cell, in our DFT code (144 atoms): 23 s on one H200.", "HISS in our DFT code: both charges' relaxations, the points of both curves, and the searches for lower electronic states (144 atoms): 334 s on one H100.", "HISS relaxation of the perfect supercell, and band edges in the primitive cell, in our DFT code (144 atoms): 46 s on one H200.", "r²SCAN in our DFT code: both charges' relaxations, the points of both curves, and the searches for lower electronic states (144 atoms): 1,573 s on 32 vCPUs (AMD EPYC 9755).", "r²SCAN relaxation of the perfect supercell, and band edges in the primitive cell, in our DFT code (144 atoms): 34 s on 32 vCPUs (AMD EPYC)."]}